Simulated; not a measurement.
{"formula": "BAs", "crystal": "BAs", "space_group": "F-43m", "property": "how much a point defect lowers the lattice thermal conductivity", "of": {"defect": "Li between the atoms", "charge": 1, "unpaired_electrons": 0, "masses_amu": {"Li": 6.9}, "1e20_per_cm3_as_percent_of_the_atoms": 0.14}, "series": ["Defects between the atoms in BAs, at a charge of +1, as scatterers of heat", "Li between the atoms in BAs, at each charge, as a scatterer of heat", "Li between the atoms in different crystals, at a charge of +1, as a scatterer of heat"], "method": {"programs": "VASP 6.6.1 for the forces, phono3py 4.13 for three-phonon scattering and the Boltzmann equation, FourPhonon 1.3 for four-phonon scattering, and our own scripts for the sum over the three lowest branches, isotope scattering (by Tamura's formula), relaxations, force constants and T-matrix", "steps": ["The defect's spin and starting structure were taken from a separate search of ours in VASP, among several structures. By that search's energies in r²SCAN, set against HSE06's band edges, this is its stable charge for Fermi levels from 0 to 1.78 eV above the valence-band top, in a gap of 1.83 eV.", "It was relaxed in r²SCAN in supercells of 64 and 216 sites, and from r²SCAN's structure in HSE06 and in PBEsol in 64, each at that method's own lattice constants, in a uniform background charge. Since one k-point can distort a defect in the small supercell, r²SCAN relaxed it there with 4 symmetric ones, and the force that one alone then leaves was taken out of the other two methods' relaxations. Its distances and stretching constants are given for the large supercell in r²SCAN, and for the small one in the other two.", "In each of those, force constants were calculated for the guest and its first neighbours, and for any far-moved or spin-bearing atoms and their neighbours, by moves of ±0.02 Å, with symmetry used for equivalent atoms. HSE06 and PBEsol take the change from the small supercell to the large one from r²SCAN. Further out, to about 9 Å, the change in the force constants comes from the defect's strain and the pure crystal's third-order constants.", "Each phonon's rate of scattering is the T-matrix's, which holds to all orders for one defect in an endless crystal (after Mingo and others, 2010). It's averaged over the defect's orientations, multiplied by the concentration, and added to the phonon's other rates. A rate that is given for a frequency is a weighted mean over the phonons within about 12% of it, each scaled to it as the fourth power (or within about 20% and as the square, for the pure crystal's). So near a sharp resonance it can be far from the rate at that very frequency. Mass and bonds interfere, so their separate parts don't add up to the whole. A resonance here is a frequency at which one scattering channel's phase shift rises through an odd multiple of π/2, where that channel scatters as strongly as it can. It may be sharp or very broad, and is counted only if the shift goes on by at least 0.1π before it falls back. The shifts are found with the crystal's spectrum smoothed over about 0.2% of its highest frequency, so a resonance that needs a sharper feature of that spectrum, such as a flat band's edge, isn't counted. In 200 tests on coarser grids of frequencies and wavevectors, 96% gave the same result within 3%. In the others the lowest resonance moved by up to 60%, or was found on only one grid.", "The pure crystal was relaxed in each method, at 0 K and with no thermal expansion. HSE06's was relaxed in r²SCAN with the hybrid's change in the forces and stress added, as found in a supercell of 64 atoms.", "Its harmonic force constants come from moving each atom by ±0.02 Å, in r²SCAN in a supercell of 216 atoms. HSE06's and PBEsol's are those, plus the method's own difference from r²SCAN in 64 atoms. Each supercell has one k-point, away from Γ, and a cutoff of 420 eV. The dipoles' long-range part has VASP's Born charges in PBEsol, and the electronic permittivity in r²SCAN from our DFT code.", "Its third- and fourth-order constants were fitted to the forces in small, randomly shaken supercells, in r²SCAN and in PBEsol. HSE06 has no fit of its own. It takes r²SCAN's, with the third order multiplied by 1.04, the ratio of the two methods' cubic forces in one shaken supercell.", "The conductivity is the lattice's alone, with three-phonon, four-phonon and natural isotope scattering, and is a mean over directions unless one is named. Relaxation times were summed over a mesh of 29,791 wavevectors, except in the three lowest branches, which our own script summed over 6,000 distinct ones that crowd towards Γ. There the three- and four-phonon rates are interpolated, with the three-phonon ones near Γ calculated on meshes two and four times as fine. For longer waves than were calculated, both are taken to fall as the square of the frequency. What the full solution of the Boltzmann equation adds to the relaxation times' result was taken from a mesh of 9,261 wavevectors, and the tunnelling between branches was added."], "known_error": "This method missed our pass mark against measurements at 300 K. For 11 impurities that give few free carriers, r²SCAN's added thermal resistivity is typically off by a factor of 1.6, either way, where the mark was 1.5. The worst three are off by 2.5 to 3, and the conductivity itself typically by 22%. Of 21 pairs of their samples that differ clearly, 15 are in the right order. A twelfth impurity gave no result. No interstitial is in that check. It's much worse for dopants that give free carriers. For five in Si, 3C-SiC and GaN, the measured added resistivity is typically four times r²SCAN's, and can be far more, probably because the carriers' own scattering is left out. So these values aren't those of a crystal with that many free carriers. The change in the force constants is cut off beyond the nearest atoms, in every method alike. Against r²SCAN's own forces for a frozen sound wave, on ten dopants, that put the bonds' part of the scattering off by about 10% in the middle of the acoustic band, and by a typical factor of 1.5 (2.7 at worst) at the lowest frequencies tested, either way. Against published calculations of 12 defects, r²SCAN's added resistivity is within 40% for nine. For three shallow dopants it's about two to four times smaller than theirs, which we haven't explained."}, "results": {"r²SCAN": {"mean_conductivity_at_300_K_without_free_carriers_W_per_m_K": {"pure": 1450, "1e17 per cm³": 1430, "1e18 per cm³": 1350, "1e19 per cm³": 897, "1e20 per cm³": 316, "1e21 per cm³": 112}, "defects_per_cm3_that_lower_it_by": {"a tenth": 1.6e+18, "half": 1.8e+19}, "with_1e20_defects_per_cm3": {"fall_at_300_K_percent": 78, "added_thermal_resistivity_at_300_K_m_K_per_kW": 2.5, "conductivity_at_300_K_with_part_of_the_scattering_W_per_m_K": {"the change of the bonds alone, as if the guest had no mass": 324}, "other_conductivities_W_per_m_K": {"at 200 K": {"pure": 2620, "with_defects": 422}, "at 400 K": {"pure": 882, "with_defects": 262}, "at 600 K": {"pure": 435, "with_defects": 194}, "with boundaries that limit free paths to 20 nm, at 300 K": {"pure": 24.7, "with_defects": 21.6}, "with boundaries that limit free paths to 100 nm, at 300 K": {"pure": 111, "with_defects": 72.3}, "with boundaries that limit free paths to 1000 nm, at 300 K": {"pure": 617, "with_defects": 198}}, "below_which_half_of_the_heat_is_carried_by_relaxation_times_at_300_K": {"frequency_THz": {"pure": 5.7}, "free_path_nm": {"pure": 870}}, "mean_scattering_rates_of_phonons_at_300_K_per_ns": {"1.5 THz": {"by_the_defects": 0.03, "by_their_bonds_alone": 0.028, "in_the_pure_crystal": 3.8}, "2 THz": {"by_the_defects": 0.1, "by_their_bonds_alone": 0.097, "in_the_pure_crystal": 7.9}, "3 THz": {"by_the_defects": 0.69, "by_their_bonds_alone": 0.65, "in_the_pure_crystal": 8.1}, "4 THz": {"by_the_defects": 4.6, "by_their_bonds_alone": 4.3, "in_the_pure_crystal": 4.7}, "6 THz": {"by_the_defects": 33, "by_their_bonds_alone": 32, "in_the_pure_crystal": 3.8}, "8 THz": {"by_the_defects": 34, "by_their_bonds_alone": 29, "in_the_pure_crystal": 9.2}}}, "lowest_resonance": "none up to 8.8 THz, below which over 90% of the pure crystal's heat is carried", "the_guest's_neighbours": [{"to": "4 B", "distance_Å": 2.12, "stretching_constant_eV_per_Å2": 3.1}, {"to": "6 As", "distance_Å": 2.45, "stretching_constant_eV_per_Å2": 2.7}], "principal_stiffnesses_against_moving_that_atom_alone_eV_per_Å2": {"Li": [7.5, 7.5, 7.5]}}, "HSE06": {"mean_conductivity_at_300_K_without_free_carriers_W_per_m_K": {"pure": 1620, "1e17 per cm³": 1600, "1e18 per cm³": 1500, "1e19 per cm³": 972, "1e20 per cm³": 337, "1e21 per cm³": 120}, "defects_per_cm3_that_lower_it_by": {"a tenth": 1.4e+18, "half": 1.6e+19}, "with_1e20_defects_per_cm3": {"fall_at_300_K_percent": 79, "added_thermal_resistivity_at_300_K_m_K_per_kW": 2.4, "conductivity_at_300_K_with_part_of_the_scattering_W_per_m_K": {"the change of the bonds alone, as if the guest had no mass": 344}, "other_conductivities_W_per_m_K": {"at 200 K": {"pure": 2810, "with_defects": 450}, "at 400 K": {"pure": 1010, "with_defects": 280}, "at 600 K": {"pure": 505, "with_defects": 211}, "with boundaries that limit free paths to 20 nm, at 300 K": {"pure": 25.3, "with_defects": 22.2}, "with boundaries that limit free paths to 100 nm, at 300 K": {"pure": 114, "with_defects": 74.6}, "with boundaries that limit free paths to 1000 nm, at 300 K": {"pure": 657, "with_defects": 208}}, "below_which_half_of_the_heat_is_carried_by_relaxation_times_at_300_K": {"frequency_THz": {"pure": 5.8}, "free_path_nm": {"pure": 960}}, "mean_scattering_rates_of_phonons_at_300_K_per_ns": {"1.5 THz": {"by_the_defects": 0.028, "by_their_bonds_alone": 0.026, "in_the_pure_crystal": 3.2}, "2 THz": {"by_the_defects": 0.096, "by_their_bonds_alone": 0.09, "in_the_pure_crystal": 6.8}, "3 THz": {"by_the_defects": 0.65, "by_their_bonds_alone": 0.61, "in_the_pure_crystal": 7.6}, "4 THz": {"by_the_defects": 4.2, "by_their_bonds_alone": 4.0, "in_the_pure_crystal": 4.7}, "6 THz": {"by_the_defects": 32, "by_their_bonds_alone": 32, "in_the_pure_crystal": 3.5}, "8 THz": {"by_the_defects": 32, "by_their_bonds_alone": 28, "in_the_pure_crystal": 8.4}}}, "lowest_resonance": "none up to 8.9 THz, below which over 90% of the pure crystal's heat is carried", "the_guest's_neighbours": [{"to": "4 B", "distance_Å": 2.11, "stretching_constant_eV_per_Å2": 3.1}, {"to": "6 As", "distance_Å": 2.44, "stretching_constant_eV_per_Å2": 2.8}], "principal_stiffnesses_against_moving_that_atom_alone_eV_per_Å2": {"Li": [7.5, 7.5, 7.5]}}, "PBEsol": {"mean_conductivity_at_300_K_without_free_carriers_W_per_m_K": {"pure": 1250, "1e17 per cm³": 1240, "1e18 per cm³": 1170, "1e19 per cm³": 805, "1e20 per cm³": 298, "1e21 per cm³": 110}, "defects_per_cm3_that_lower_it_by": {"a tenth": 1.8e+18, "half": 2e+19}, "with_1e20_defects_per_cm3": {"fall_at_300_K_percent": 76, "added_thermal_resistivity_at_300_K_m_K_per_kW": 2.6, "conductivity_at_300_K_with_part_of_the_scattering_W_per_m_K": {"the change of the bonds alone, as if the guest had no mass": 304}, "other_conductivities_W_per_m_K": {"at 200 K": {"pure": 2250, "with_defects": 405}, "at 400 K": {"pure": 770, "with_defects": 245}, "at 600 K": {"pure": 382, "with_defects": 179}, "with boundaries that limit free paths to 20 nm, at 300 K": {"pure": 24.3, "with_defects": 21.1}, "with boundaries that limit free paths to 100 nm, at 300 K": {"pure": 108, "with_defects": 69.3}, "with boundaries that limit free paths to 1000 nm, at 300 K": {"pure": 569, "with_defects": 186}}, "below_which_half_of_the_heat_is_carried_by_relaxation_times_at_300_K": {"frequency_THz": {"pure": 5.4}, "free_path_nm": {"pure": 840}}, "mean_scattering_rates_of_phonons_at_300_K_per_ns": {"1.5 THz": {"by_the_defects": 0.037, "by_their_bonds_alone": 0.035, "in_the_pure_crystal": 3.5}, "2 THz": {"by_the_defects": 0.13, "by_their_bonds_alone": 0.12, "in_the_pure_crystal": 7.3}, "3 THz": {"by_the_defects": 0.92, "by_their_bonds_alone": 0.87, "in_the_pure_crystal": 6.9}, "4 THz": {"by_the_defects": 8.1, "by_their_bonds_alone": 7.8, "in_the_pure_crystal": 4.9}, "6 THz": {"by_the_defects": 35, "by_their_bonds_alone": 35, "in_the_pure_crystal": 4.0}, "8 THz": {"by_the_defects": 40, "by_their_bonds_alone": 35, "in_the_pure_crystal": 11}}}, "lowest_resonance": "none up to 8.4 THz, below which over 90% of the pure crystal's heat is carried", "the_guest's_neighbours": [{"to": "4 B", "distance_Å": 2.11, "stretching_constant_eV_per_Å2": 3.0}, {"to": "6 As", "distance_Å": 2.44, "stretching_constant_eV_per_Å2": 2.7}], "principal_stiffnesses_against_moving_that_atom_alone_eV_per_Å2": {"Li": [7.4, 7.4, 7.4]}}}, "agreement": "At 300 K, 1e20 of these defects per cm³ lower the mean conductivity by 78% in r²SCAN, 79% in HSE06 and 76% in PBEsol. So the methods agree closely on the added resistivity, whose largest value is 1.09 times the smallest. None of them has a resonance in the range that was searched.", "structure": {"host": {"cell_in_Å": {"r²SCAN": {"a": 4.787}, "HSE06": {"a": 4.768}, "PBEsol": {"a": 4.778}}, "sites_in_r²SCAN": [["B", "4a", 0.0, 0.0, 0.0], ["As", "4c", 0.25, 0.25, 0.25]], "starting_structure": "a measured one from the Crystallography Open Database"}, "the_guest's_place_in_r²SCAN_as_fractions_of_the_cell": [0.25, 0.25, 0.75], "nearby_atoms_in_r²SCAN_in_Å_from_the_guest_with_x_along_a_and_y_in_the_plane_of_a_and_b": [["Li", 0.0, 0.0, 0.0], ["B", -1.22, -1.22, 1.22], ["B", 1.22, 1.22, 1.22], ["B", -1.22, 1.22, -1.22], ["B", 1.22, -1.22, -1.22], ["As", 0.0, 0.0, 2.45], ["As", -2.45, 0.0, 0.0], ["As", 0.0, 2.45, 0.0], ["As", 0.0, -2.45, 0.0], ["As", 2.45, 0.0, 0.0], ["As", 0.0, 0.0, -2.45]]}, "notes": {"on all the methods": ["These values are for this defect alone, spread at random, with no clusters or precipitates. The higher concentrations may be far more than the crystal can dissolve.", "A charged defect comes with free carriers or with other defects that balance its charge, and their own scattering is left out, as is any heat that carriers conduct. For a shallow dopant, the free carriers can scatter more than the dopant does.", "Spin–orbit coupling is left out.", "In r²SCAN, the added resistivity at 1e20 per cm³ changes by 2.3% without the finest mesh of wavevectors, by relaxation times.", "The pure crystal's own force constants and scattering rates were calculated once beforehand, in 80 core-hours, which the runs below leave out.", "VASP prints its BRMIX warning once in a charged cell's first, rough run, since that starts from neutral atoms' density. That one is harmless."]}, "run_times": ["r²SCAN relaxation in VASP, 2 runs (65 to 217 atoms): 168 to 358 s each on 32 vCPUs (AMD EPYC, Intel Xeon).", "r²SCAN relaxation in VASP (65 atoms): 54 s on 16 vCPUs (AMD EPYC).", "r²SCAN force constants in VASP (65 atoms): 321 s on 16 vCPUs (AMD EPYC).", "the change in the force constants, and the supercell's stability, 4 runs: 1 to 3 s each on 4 vCPUs (AMD EPYC, Intel Xeon).", "r²SCAN force constants in VASP, 2 runs (217 atoms): 864 to 1,118 s each on 32 vCPUs (AMD EPYC).", "the T-matrix, and the Boltzmann equation in phono3py, 3 runs: 256 to 353 s each on 16 vCPUs (AMD EPYC, Intel Xeon).", "the scattering's phase shifts, for any resonances, 3 runs: 83 to 103 s each on 16 vCPUs (AMD EPYC).", "HSE06 relaxation in VASP (65 atoms): 209 s on 16 vCPUs (AMD EPYC).", "HSE06 force constants in VASP (65 atoms): 926 s on 16 vCPUs (AMD EPYC).", "PBEsol relaxation in VASP (65 atoms): 33 s on 16 vCPUs (AMD EPYC).", "PBEsol force constants in VASP (65 atoms): 180 s on 16 vCPUs (AMD EPYC)."]}